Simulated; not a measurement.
{"formula": "Ba3Fe2O5Te", "space_group": "P4/mmm", "property": "magnetic ordering temperature, exchange couplings and magnons", "method": {"name": "r²SCAN linear response, with a classical Monte Carlo", "program": "The DFT code and UppASD 6.0.2", "known_error": "On insulators it came within a fifth of the measured ordering temperature for 10 of 16 in our first test, but within a quarter for only 3 of 11 in a second, where it gave 0.5 to 5 times the measured one."}, "notes": ["The spins are turned slightly, with all the electrons free to relax, and the energy is mapped on E = −Σ J e·e over pairs of unit vectors, so a positive J favours parallel spins.", "The magnons are from linear spin-wave theory without anisotropy.", "The response is on a k-mesh of 64 points, with 232 empty bands and a smearing of 0.05 eV.", "The Curie–Weiss temperature is much rougher than an ordering temperature, and can have the wrong sign where couplings compete.", "A coupling's neighbours are the number of such pairs that an atom of its first site has, on average.", "With the same couplings, quantum spins S would have mean-field and Curie–Weiss temperatures (S + 1)/S times as large as these classical ones.", "For Cr, Mn, Fe and Ni, r²SCAN's couplings are about 1.1 to 1.7 times too strong (judging by Alaei et al., arXiv:2504.15764). Classical spins order too low, which partly hides that in the temperature.", "The values leave out spin–orbit coupling.", "The remaining notes are on the crystal's structure and ground state.", "The ground state's two gaps alone don't show whether spin–orbit coupling has inverted the bands.", "With spin–orbit coupling a gap in r²SCAN is usually too narrow, unless the bands are inverted, so it needn't be nearer the real one than the gap without.", "r²SCAN can choose the wrong magnetic order, or give one to a crystal that really has none."], "caution": "Some of these results are doubtful; see the notes after them.", "structure": {"cell": {"a": 4.048, "c": 12.009}, "sites": [["Ba", "1a", 0, 0, 0], ["Ba", "2g", 0, 0, 0.3276], ["Fe", "2h", 0.5, 0.5, 0.156], ["O", "1c", 0.5, 0.5, 0], ["O", "4i", 0, 0.5, 0.1792], ["Te", "1d", 0.5, 0.5, 0.5]], "relaxed_in": "r²SCAN", "starting_structure": "a calculated one from the Materials Project"}, "values": {"neel_temperature_K": 517, "mean_field_temperature_K": 1060, "curie_weiss_temperature_K": -1110, "model_keeps_the_order": true, "magnon_bandwidth_meV": 115, "fastest_magnon_speed_km_per_s": 41, "slowest_magnon_speed_km_per_s": 8.0, "mean_spins_with_what_they_induce_μB": {"Fe": 4.62}, "chief_couplings": [{"pair": "Fe–Fe", "distance_Å": 3.75, "neighbours": 1, "spins": "opposed", "J_meV": -117.8}, {"pair": "Fe–Fe", "distance_Å": 4.05, "neighbours": 4, "spins": "opposed", "J_meV": -40.4}, {"pair": "Fe–Fe", "distance_Å": 5.52, "neighbours": 4, "spins": "parallel", "J_meV": -2.9}, {"pair": "Fe–Fe", "distance_Å": 5.72, "neighbours": 4, "spins": "parallel", "J_meV": 0.9}, {"pair": "Fe–Fe", "distance_Å": 8.26, "neighbours": 1, "spins": "opposed", "J_meV": -0.9}]}, "ground_state": {"method": "r²SCAN", "program": "dft", "energy_above_hull_meV_per_atom": 29, "magnetic_order": "antiferromagnetic"}, "notes_on_the_results": {"notes": ["In this calculation it is an insulator.", "All of one atom's couplings add up to: Fe +274 meV. In such a sum each counts as positive where it favours this order. The model fades them out between 7 and 14 Å, and each sum is of the faded ones, though the chief couplings are given whole. In the model, parallel spins lie 281 meV per spin above this order, with the structure held.", "In the model this order is stable against every small turn, so no spiral, canting or other order lies lower.", "In one direction its order has next to no stiffness, since its layers or chains are hardly coupled or since couplings cancel, and a lone layer or chain of such spins never quite orders. So the Monte Carlo's figure is only an estimate: the temperature at which the order spreads across the finite sample that was simulated, or across one of its layers. Whether and where the real crystal orders would depend on its anisotropy and on quantum fluctuations, which are left out.", "The remaining notes are on the crystal's structure and ground state.", "Without a U, the gap in r²SCAN of a compound with moments on an open d shell can be several times too narrow."]}, "run_times": {"this_property": ["r²SCAN single point (22 atoms, 75 k-points, spin-polarised, light settings): 21 s on 4 vCPUs (AMD EPYC).", "r²SCAN single point with exchange couplings (22 atoms, 64 k-points, spin-polarised): 4.3 min on 16 vCPUs (AMD EPYC).", "UppASD, classical Heisenberg Monte Carlo temperature scan with the model's ground state and spin waves (4 spins and 224 couplings per cell, supercells of some thousands of spins): 27 s on 16 vCPUs (Intel Xeon).", "Together these used 77 vCPU-minutes."]}}